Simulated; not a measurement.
{"formula": "Ca4GeN4", "space_group": "P2_1/c", "property": "point defect", "of": {"defect": "Ge on N's site", "site": ["N", "4e", 0.4036, 0.5188, 0.6096]}, "method": {"name": "DD-RSH-CAM supercell at one k-point, with the atoms held where r²SCAN left them after a search in PBEsol, and corrected for its size", "program": "VASP 6.6.1, with our DFT code for the band gap and the permittivities, and pydefect 0.10.1 for the correction"}, "notes": ["Each charge's spin was chosen at a k-point that splits degenerate levels, and in PBEsol unless another came close there, so a higher one may be the true one. Only the nearest neighbours are listed, so longer bonds may be left out.", "The remaining notes are on the crystal's structure and ground state.", "The gap in r²SCAN is typically 20 to 30% too narrow, by our tests."], "caution": "Some of these results are doubtful; see the notes after them.", "values": {"host_band_gap_eV": 2.9, "stable_charges": [3, 2, 1, 0, -1], "further_charges_may_be_stable": true, "transition_levels": [{"charges": "+3/+2", "above_valence_band_eV": 0.44, "below_conduction_band_eV": 2.46}, {"charges": "+2/+1", "above_valence_band_eV": 0.95, "below_conduction_band_eV": 1.95}, {"charges": "+1/0", "above_valence_band_eV": 1.53, "below_conduction_band_eV": 1.37}, {"charges": "0/-1", "above_valence_band_eV": 2.16, "below_conduction_band_eV": 0.74}]}, "structure": {"cell": {"a": 9.232, "b": 6.027, "c": 11.107, "beta": 116.35}, "sites": [["Ca", "4e", 0.0476, 0.0766, 0.3793], ["Ca", "4e", 0.155, 0.0837, 0.1547], ["Ca", "4e", 0.3533, 0.656, 0.2303], ["Ca", "4e", 0.4222, 0.2443, 0.4557], ["Ge", "4e", 0.2304, 0.6405, 0.4473], ["N", "4e", 0.0884, 0.7466, 0.5144], ["N", "4e", 0.1643, 0.0846, 0.8135], ["N", "4e", 0.3024, 0.612, 0.8839], ["N", "4e", 0.4036, 0.5188, 0.6096]], "relaxed_in": "r²SCAN", "starting_structure": "a measured one from the Crystallography Open Database"}, "ground_state": {"method": "r²SCAN", "program": "our DFT code", "energy_above_hull_meV_per_atom": 0, "magnetic_order": "none"}, "notes_on_the_results": {"notes": ["Charges from +3 to −1 were calculated, in a supercell of 72 atoms whose images lie 11.0 Å apart. There, at one mean-value k-point, away from Γ, VASP relaxed 18 defect structures with PBEsol, and then, with r²SCAN, the best at each charge that the defect held. A relaxation stops, often at its first step in the second functional, once it is predicted to gain under 4 meV more in the first or 8 meV in the second, and that gain is counted. One that runs out of steps may have up to 50 meV left. The size correction (after Kumagai and Oba) uses a static permittivity of 13.9 to 17.0 by axis. Of three sites it is on the one that is lowest at a charge of −1, by 1.37 and 1.85 eV in PBEsol. Its other charges were started only there, and on another site its levels may differ. Of the four sites that N has, only three were calculated.", "VASP then ran DD-RSH-CAM on five of the defect's structures and on the perfect cell, with the atoms held. Those are the states that were stable in r²SCAN or might become so, and the hybrid hasn't tested any other charge. The valence-band top is the perfect cell's highest level, moved by r²SCAN's step from its k-point to the true top, and the gap of 2.9 eV is DD-RSH-CAM's by our DFT code. DD-RSH-CAM's share of exact exchange falls from 100% at short range to 18% at long range, which is the inverse of the crystal's electronic permittivity, and is half way between at 0.4 Å.", "As the Fermi level rises through the gap, the defect's charge seems to go from +3 to +2, then +1, then 0, then −1. (+3/+2) lies 0.44 eV above the valence-band top and 2.46 eV below the conduction-band bottom. (+2/+1) lies 0.95 eV above the valence-band top and 1.95 eV below the conduction-band bottom. (+1/0) lies 1.53 eV above the valence-band top and 1.37 eV below the conduction-band bottom. (0/−1) lies 2.16 eV above the valence-band top and 0.74 eV below the conduction-band bottom.", "Counting from the valence-band top, the study from r²SCAN's energies, in HSE06's gap of 2.5 eV, has (+3/+2) at 0.15 eV; (+2/+1) at 0.64 eV; (+1/0) at 1.10 eV; (0/−1) at 1.83 eV. That puts (+3/+2) 2.31 eV, (+2/+1) 1.81 eV, (+1/0) 1.36 eV and (0/−1) 0.63 eV below HSE06's conduction-band bottom.", "At a charge of −1, it has 1 Ge at 2.44 Å and 7 Ca at 2.61 to 3.42 Å, where N had 1 Ge at 1.95 Å and 5 Ca at 2.40 to 2.63 Å, and lies 0.7 Å off the site. At a charge of 0, with one unpaired electron and 54% of the atoms' spin on one Ge, it has 1 Ge at 2.48 Å and 7 Ca at 2.65 to 3.49 Å, where N had 1 Ge at 1.95 Å and 5 Ca at 2.40 to 2.63 Å, and lies 0.7 Å off the site. At a charge of +1, it has 1 N at 2.39 Å, 1 Ge at 2.40 Å and 4 Ca at 2.73 to 2.89 Å, where N had 1 Ge at 1.95 Å and 5 Ca at 2.40 to 2.63 Å (of which 1 Ca is now 3.11 Å away), and lies 0.6 Å off the site. At a charge of +2, with one unpaired electron and 64% of the atoms' spin on one Ge and one N, it has 1 N at 2.20 Å, 1 Ge at 2.42 Å and 1 Ca at 2.71 Å, where N had 1 Ge at 1.95 Å and 5 Ca at 2.40 to 2.63 Å (of which 4 Ca are now 2.83 to 3.20 Å away), and lies 0.6 Å off the site. At a charge of +3, with two unpaired electrons and 41% of the atoms' spin on one Ge, it has 1 N at 2.02 Å and 1 Ca at 2.75 Å, where N had 1 Ge at 1.95 Å and 5 Ca at 2.40 to 2.63 Å (of which 4 Ca are now 2.84 to 3.18 Å away and 1 Ge is now 2.52 Å away), and lies 0.6 Å off the site, and one N atom has moved 0.8 Å towards the defect's site.", "The study in r²SCAN has these doubts, which the hybrid hasn't tested. A separate search, for the crystal's doping limits, found this defect lower, with a formation energy at the valence-band top of −0.62 eV at a charge of +5, −0.02 eV at +4, 0.07 eV at +3 and 0.43 eV at +2, though perhaps on another site. So a stable charge or a level may be missing or wrong here.", "In r²SCAN another spin lay about as low at a charge of +3. The hybrid wasn't run with that spin, so such a charge may be more stable than it seems here.", "In the study in r²SCAN, the last hole at a charge of +3 is bound hardly more deeply, if at all, than one that traps itself in the perfect crystal, which gains 0.27 eV with its self-interaction avoided. So it may belong or pass to the host, and that charge may not be stable."], "on_the_method": {"known_error": "This sort of defect wasn't checked systematically, but donors' levels deeper than 0.1 eV were 0.4 eV from measured ones on average, and anion vacancies' 0.2 eV."}}, "run_times": {"this_property": ["Our DFT code, r²SCAN DFPT permittivity and Born charges with their ground state (36 atoms, 36 k-points, further k-points of its own for the field's response): 7 s on one H100 GPU.", "Our DFT code, RPA@r²SCAN dielectric matrix at one q-point with its ground state (36 atoms, 2 k-points, 2,310 empty bands, 100 eV screening cutoff): 67 s on 16 vCPUs (AMD EPYC).", "Our DFT code, DD-RSH-CAM single point (36 atoms, 16 k-points): 2.8 min on 32 vCPUs (Intel Xeon).", "Our DFT code, r²SCAN single point (36 atoms, 16 k-points): 25 s on 4 vCPUs (Intel Xeon 6975P-C).", "Our DFT code, HSE06 single point (36 atoms, 16 k-points): 2.5 min on 32 vCPUs (Intel Xeon).", "Our DFT code, r²SCAN single point with band energies (36 atoms, 50 k-points, bands at 4 k-points): 47 s on 4 vCPUs (Intel Xeon 6975P-C).", "Our DFT code, r²SCAN DFPT Γ-point phonons, permittivity and Born charges with their ground state (36 atoms, 36 k-points, further k-points of its own for the field's response): 10 s on one H100 GPU.", "pydefect, finite-size charge corrections, 24 runs: 2 to 3 s each on 4 vCPUs (AMD EPYC), summing to 62 s.", "Its runs, timed or not, include those on the perfect crystal, and the semilocal search for the defect's structures."]}}